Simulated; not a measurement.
{"formula": "ZnAu2F8", "space_group": "P2_1/c", "property": "point defect", "of": {"defect": "interstitial F"}, "method": {"name": "HSE06 supercell at one k-point, with the atoms held where r²SCAN left them after a search in PBEsol, and corrected for its size", "program": "VASP 6.6.1, with our DFT code for the band gap and the permittivities, and pydefect 0.10.1 for the correction"}, "notes": ["Charges from +1 to −1 were calculated, in a supercell of 88 atoms whose images lie 11.0 Å apart. There, at one mean-value k-point, away from Γ, VASP relaxed nine defect structures with PBEsol, and then, with r²SCAN, the best at each charge that the defect held. A relaxation stops, often at its first step in the second functional, once it is predicted to gain under 4 meV more in the first or 8 meV in the second, and that gain is counted. One that runs out of steps may have up to 50 meV left. The size correction (after Kumagai and Oba) uses a static permittivity of 4.1 to 6.7 by axis.", "Each charge's spin was chosen at a k-point that splits degenerate levels, and in PBEsol unless another came close there, so a higher one may be the true one. Only its likeliest places were calculated, so a lower one may have been missed. Only the nearest neighbours are listed, so longer bonds may be left out.", "The remaining notes are on the crystal's structure and ground state.", "In our tests on compounds of Rh, Ir, Pd, Pt or Au with oxygen or a halogen, the gap in r²SCAN was typically 30 to 50% narrower than HSE06's, which may itself be too wide."], "caution": "Some of these results are doubtful; see the notes after them.", "structure": {"cell": {"a": 5.517, "b": 5.509, "c": 10.777, "beta": 109.73}, "sites": [["Zn", "2a", 0, 0, 0], ["Au", "4e", 0.3673, 0.2057, 0.3367], ["F", "4e", 0.0674, 0.1004, 0.1914], ["F", "4e", 0.1657, 0.2052, 0.4561], ["F", "4e", 0.329, 0.6902, 0.5199], ["F", "4e", 0.4357, 0.7006, 0.2783]], "relaxed_in": "r²SCAN", "starting_structure": "a measured one from the Crystallography Open Database"}, "values": {"host_band_gap_eV": 3.92, "stable_charges": [1, 0, -1], "transition_levels": [{"charges": "+1/0", "above_valence_band_eV": 1.04, "below_conduction_band_eV": 2.88}, {"charges": "0/-1", "above_valence_band_eV": 2.03, "below_conduction_band_eV": 1.89}]}, "ground_state": {"method": "r²SCAN", "program": "our DFT code", "energy_above_hull_meV_per_atom": 0, "magnetic_order": "none"}, "notes_on_the_results": {"notes": ["VASP then ran HSE06 on three of the defect's structures and on the perfect cell, with the atoms held. Those are the states that were stable in r²SCAN or might become so, and the hybrid hasn't tested any other charge. The valence-band top is the perfect cell's highest level, moved by r²SCAN's step from its k-point to the true top, and the gap of 3.9 eV is HSE06's by our DFT code. These values leave out spin–orbit coupling, which narrows the ground state's gap by 0.09 eV.", "As the Fermi level rises through the gap, the defect's charge goes from +1 to 0, then −1. (+1/0) lies 1.04 eV above the valence-band top and 2.88 eV below the conduction-band bottom. (0/−1) lies 2.03 eV above the valence-band top and 1.89 eV below the conduction-band bottom.", "Counting from the valence-band top, the study from r²SCAN's energies, in the same gap, has (+1/0) at 1.34 eV; (0/−1) at 2.10 eV.", "At a charge of −1, it has 1 Zn at 1.89 Å, and one F atom has moved 0.9 Å away from it. At a charge of 0, with one unpaired electron and 85% of the atoms' spin on one F and one Au, it has 1 Au at 2.05 Å and 2 F at 2.40 to 2.46 Å, and one F atom has moved 1.0 Å away from it. At a charge of +1, it has 1 Au at 1.89 Å, and one F atom has moved 0.8 Å away from it.", "At a charge of +1, HSE06 leaves a force of 1.2 eV/Å, net of any in the perfect cell, on an atom, so that state might gain up to some tenths of an eV by relaxing.", "HSE06 often makes so wide a gap too narrow, by a few tenths of an eV or, in the widest, by over 2 eV, so levels may lie further from one edge or both than is given, and one just inside the true gap may be missed.", "The remaining notes are on the crystal's structure and ground state.", "Learned potentials relaxed some other structures of this formula and put them higher, and DFT didn't calculate them, so one may still be lower."], "on_the_method": {"known_error": "This sort of defect wasn't checked systematically, but donors' levels deeper than 0.1 eV were 0.3 eV from measured ones on average, and anion vacancies' 0.5 eV."}}, "run_times": {"this_property": ["Our DFT code, r²SCAN single point (22 atoms, 36 k-points): 16 s on 4 vCPUs (AMD EPYC).", "Our DFT code, HSE06 single point with band energies (22 atoms, 32 k-points, bands at 1 k-point): 2.0 min on 16 vCPUs (AMD EPYC).", "Our DFT code, r²SCAN single point with band energies (22 atoms, 72 k-points, bands at 4 k-points): 27 s on 4 vCPUs (AMD EPYC).", "Our DFT code, r²SCAN DFPT Γ-point phonons, permittivity and Born charges with their ground state (22 atoms, 48 k-points, further k-points of its own for the field's response): 1.8 min on 16 vCPUs (AMD EPYC).", "pydefect, finite-size charge corrections, 11 runs: 2 to 5 s each on 4 vCPUs, summing to 28 s.", "Its runs, timed or not, include those on the perfect crystal, and the semilocal search for the defect's structures."]}}